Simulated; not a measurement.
{"property": "adsorption energy", "adsorbate": "SiMe3(NHSiMe3)", "adsorbate_name": "hexamethyldisilazane", "adsorbate_formula": "C6H19NSi2", "surface": "bare bixbyite In₂O₃(111)", "series": ["Adsorption of trimethylsilyl compounds, Me3SiX, on bare bixbyite In₂O₃(111), changing the group X", "Adsorption of SiMe3(NHSiMe3) on bare oxides, changing the oxide", "Adsorption of SiMe3(NHSiMe3) on bixbyite In₂O₃(111), changing how the surface is ended"], "definition": "The energy of the slab with one adsorbate, less those of the relaxed clean slab and the free adsorbate, so that a negative one means binding. It has no zero-point, thermal or spin–orbit term.", "method": "Plane-wave PAW DFT, with a dipole correction and Gaussian smearing of 0.01 eV, extrapolated to none. r²SCAN+rVV10 relaxed the slabs at a cutoff of 570 eV with the Γ point. rev-vdW-DF2, RPBE-D3, HSE06-D3 and ωB97M-V are self-consistent single points on those structures, at 510 eV (570 for ωB97M-V). D3 is the dftd3 library's, with zero damping for RPBE and Becke–Johnson damping for HSE06. The free adsorbate is in a box, at Γ, relaxed from a conformer that the learned potential OrbMol chose. The DFT code's cutoffs are the middle of a smooth edge, and its single points have its search for lower electronic states. The slab's runs have no spin, and that with the adsorbate was tested for a magnetic state.", "slab": "The slab was cut from the bulk crystal, with 3 trilayers, of which the lowest is held. Its back is bare and relaxed. Its cell has 72 O and 48 In, and one adsorbate on one side, which is 0.56 per nm².", "search": "The learned potential PET-MAD with D3 and another learned potential proposed poses from 240 starts and 48 further moves. DFT took a few steps in 13 trials, and went on to relax 5. The search was for the whole molecule, and didn't look for its reactions, whose products may lie much lower. Starts were put in contact, so a barrier may lie between the gas and a structure here.", "known_errors": "Against 25 measured energies of small molecules on bare MgO, TiO₂ and ZnO, r²SCAN+rVV10 passed our check. It missed them by 0.12 eV on average (20% of their mean), always binding too strongly, and changes between like cases by 0.08 eV (23%). The other methods' errors in the energies were 9% in rev-vdW-DF2, 17% in RPBE-D3, 24% in HSE06-D3 and 19% in ωB97M-V. None of those adsorbates had Si, so this case counts as unchecked. In 76 adsorptions of molecules on silicon and, less often, its oxide and nitride, mostly weak ones, the mean differences from our values corrected to CCSD(T) were 8% (0.05 eV) for r²SCAN+rVV10, 10% for rev-vdW-DF2, 12% for ωB97M-V, 15% for RPBE-D3 and 17% for HSE06-D3. In 70 random cases, two searches that were at least as thorough as this one differed by over 0.05 eV in five (by up to 1.2 eV, or about 50%), and in a sixth only one of them found a minimum with the molecule whole. So a lower structure is missed in a few per cent or more. In 25 cases, 1.3 to 2 times the area moved the energy by 0.02 eV on average (1%), and 0.19 at most. In 27 cases on nine crystalline faces, a slab half as thick again moved it by 0.01 eV on average (1%) and 0.08 at most, but on rutile TiO₂(110) the thickness moved it by up to 0.3 eV (12%).", "doubts": ["Some of these results are doubtful; see the notes after them."], "adsorption_energy_eV": {"r²SCAN+rVV10": -1.39, "rev-vdW-DF2": -1.02, "RPBE-D3": -1.04, "HSE06-D3": -1.52, "ωB97M-V": -1.44}, "agreement": "The 5 functionals agree on the sign. They span 0.50 eV, or 36% of r²SCAN+rVV10's value.", "lower_product_from_another_start": {"about": "So in r²SCAN+rVV10 the whole adsorbate is at best metastable. The barrier to this wasn't calculated and may be high, and other products may lie lower.", "mesh": "This state may have a partly filled band, so it and the clean slab also had single points with a Γ-centred 3×3 mesh. Those raise its energy in r²SCAN+rVV10 by 0.87 eV (29% of the first value), and give the values here. A rise from filling a band belongs to this coverage, and would be smaller for a more dilute adsorbate.", "binding": "It is split into C5H16NSi2 (bonded to the surface's O) and CH3 (bonded to the surface's O). Within the adsorbate 1 Si–C bond opened.", "energy_from_the_same_zero_eV": {"r²SCAN+rVV10": -2.12, "rev-vdW-DF2": -2.42, "RPBE-D3": -2.14, "HSE06-D3": null, "ωB97M-V": null}, "why_null": {"HSE06-D3": "It was run only on the first mesh, which is too coarse for this state.", "ωB97M-V": "This state may have a partly filled band, which a hybrid with full exchange at long range doesn't suit."}, "the_same_on_the_first_mesh_which_is_too_coarse_eV": {"r²SCAN+rVV10": -2.99, "rev-vdW-DF2": -3.3, "RPBE-D3": -3.01, "HSE06-D3": -3.03, "ωB97M-V": null}}, "log10_of_the_desorption_rate_per_s": {"about": "Only an estimate, which takes the binding energy for the barrier. Its prefactor of 1e16 per second is assumed, and could be off by two or three powers of ten. Each 0.1 eV of error in the energy is about another, and r²SCAN+rVV10 mostly binds too strongly, so the true rate is probably higher, and may lie outside the range. A reaction may come first.", "150 °C": {"r²SCAN+rVV10": -1, "range_over_the_functionals": [-2, 4]}, "300 °C": {"r²SCAN+rVV10": 4, "range_over_the_functionals": [3, 7]}}, "in_r²SCAN+rVV10": {"geometry": {"about": "A bond here is a distance within 0.4 Å of the sum of two covalent radii, or 0.3 Å with H.", "binding": "No atom of it is within bonding distance of the surface. It donates 1 hydrogen bond.", "hydrogen_bonds_ang": [{"adsorbate N–H···O": 2.08}], "height_of_its_lowest_C_over_the_outermost_O_ang": 1.38, "its_most_changed_bonds_free_and_adsorbed_ang": {"Si–N": [[1.732, 1.761], [1.732, 1.761]], "N–H": [[1.01, 1.026]], "Si–C": [[1.869, 1.879], [1.869, 1.863], [1.871, 1.867], [1.871, 1.867]]}, "largest_move_in_the_slab_but_for_H_ang": {"In": 0.1}, "shortest_distance_to_its_periodic_images_ang": 7.14}, "parts_of_the_energy_eV": {"straining_the_slab": 0.08, "straining_the_adsorbate": 0.18, "joining_the_two_in_those_shapes": -1.65}, "rVV10's_term_within_the_whole_eV": -0.71, "bader_charges_e": {"net_on_the_adsorbate's_atoms": 0.06, "at_its_closest_bonds_before_and_after": {"adsorbate H (which had bonds to 1 N)": [0.38, 0.43], "surface O (which had bonds to 3 In)": [-1.23, -1.25]}}, "dipole_of_the_free_adsorbate_debye": 0.47, "shift_of_the_vacuum_level_on_adsorption_eV": -0.64, "other_relaxed_structures_on_the_first_mesh": [{"binding": "No atom of it is within bonding distance of the surface. It donates 1 hydrogen bond.", "energy_from_the_same_zero_eV": -1.24}], "structure": {"about": "In Å, from the slab's nearest atom, with z along the outward normal.", "cell_ang": [[14.324, 0.0, 0.0], [-7.162, 12.405, 0.0], [0.0, 0.0, 32.0]], "adsorbate": ["Si 2.13 -1.77 2.74", "C 3.14 -3.26 2.23", "H 2.80 -3.69 1.28", "H 4.21 -3.04 2.14", "H 3.05 -4.06 2.97", "C 2.90 -0.19 2.08", "H 3.28 -0.32 1.07", "H 3.76 0.10 2.70", "H 2.20 0.65 2.11", "C 2.19 -1.65 4.60", "H 1.81 -2.55 5.09", "H 1.62 -0.80 4.98", "H 3.23 -1.53 4.92", "C -0.02 -4.63 3.17", "Si -0.71 -2.91 2.95", "C -1.24 -2.18 4.58", "C -2.23 -2.96 1.88", "N 0.50 -1.94 2.11", "H 0.23 -5.10 2.21", "H -0.77 -5.27 3.64", "H 0.87 -4.66 3.80", "H -0.47 -2.21 5.35", "H -1.55 -1.14 4.45", "H -2.11 -2.73 4.96", "H -3.00 -3.63 2.28", "H -1.95 -3.31 0.88", "H -2.66 -1.95 1.81", "H 0.14 -1.02 1.81"], "nearest_atoms_of_the_slab": ["O 0.00 0.00 0.00", "O -3.58 -0.27 0.49", "O 2.24 -1.37 -0.91", "O 3.43 -4.69 -0.91", "O -3.25 -4.16 -1.14", "In 1.77 0.88 -0.63", "In -3.81 -2.16 -0.47", "O 5.70 -3.40 -0.02", "In 3.97 -2.54 -0.85", "O -0.04 -4.08 -0.89", "O -0.06 -6.66 0.00", "In 0.14 -1.99 -0.74", "In -1.73 -5.58 -0.63", "O -1.94 -1.55 -1.33", "O 3.76 1.47 -1.12", "O 1.70 2.93 0.04", "In 1.54 -5.60 -0.85", "In 5.77 0.96 -0.47", "O 5.37 -0.95 -1.35", "O -5.52 -3.32 0.13", "In -1.96 0.61 -0.62", "O -3.47 -6.66 0.04", "In -5.09 -5.31 -0.38", "In 5.59 -5.39 -0.62"]}}, "orbital_levels_from_the_vacuum_eV": {"about": "A thin slab's edges differ from a thick crystal's, and may be those of either face. An empty level within 1.2 eV of the vacuum is left out.", "r²SCAN+rVV10": {"clean_slab_over_the_whole_zone": {"highest_filled": -6.5, "lowest_empty": -5.09}, "free_adsorbate": {"highest_filled": -5.75}, "with_the_adsorbate_on_the_mesh": {"highest_filled": -5.86, "lowest_empty": -4.4, "shares_of_those_on_the_adsorbate": [0.0, 0.03]}}, "HSE06": {"clean_slab_over_the_whole_zone": {"highest_filled": -7.18, "lowest_empty": -4.79}, "free_adsorbate": {"highest_filled": -6.41}, "with_the_adsorbate_on_the_mesh": {"highest_filled": -6.59, "lowest_empty": -4.15, "shares_of_those_on_the_adsorbate": [0.0, 0.03]}}}, "notes_on_the_results": {"doubts": ["In the product from another start the highest filled level lies on the slab, and in HSE06 is 1.9 eV above that of the clean one, when both are counted from the vacuum on the slab's far side. That is close to the clean one's gap on the relaxations' mesh (2.4 eV), given that a transfer of charge also shifts the bands. So electrons have probably gone into the slab's conduction band. That energy may then depend more than usual on the coverage and the functional, and a self-trapped state, which could be lower, wasn't searched for."]}, "runs_below": "They are those on the slab with its adsorbate, and any that ran out of memory. The references' had like inputs, and are left out with their warnings. The first steps were stopped after six on purpose, which the DFT code can call a failure.", "run_times": ["run in the DFT code that needed more memory, 3 runs: 43 to 907 s each on 8 vCPUs (AMD EPYC, Intel Xeon).", "relaxations with a learned potential, and not DFT (148 atoms): 77 s on one shared H100.", "search for poses with the learned potential PET-MAD-S 1.6.0 and D3 (148 atoms): 1,536 s on 16 vCPUs (AMD EPYC).", "r²SCAN+rVV10 first steps from several poses in the DFT code, 4 runs (148 atoms): 338 to 2,539 s each on 8 vCPUs (AMD EPYC, Intel Xeon).", "r²SCAN+rVV10 relaxation, 5 runs (148 atoms): 476 to 738 s each on 8 vCPUs (AMD EPYC, Intel Xeon).", "r²SCAN+rVV10 single point, 4 runs (148 atoms): 100 to 383 s each on 16 vCPUs (AMD EPYC, Intel Xeon).", "rev-vdW-DF2 and RPBE single points, 2 runs (148 atoms): 104 to 133 s each on 8 vCPUs (AMD EPYC, Intel Xeon).", "HSE06 single point, 2 runs (148 atoms): 725 to 737 s each on 8 vCPUs (AMD EPYC, Intel Xeon).", "ωB97M-V single point, 2 runs (148 atoms): 933 to 2,048 s each on 16 vCPUs (AMD EPYC, Intel Xeon).", "rev-vdW-DF2 single point (148 atoms): 126 s on 16 vCPUs (Intel Xeon).", "RPBE single point (148 atoms): 124 s on 16 vCPUs (Intel Xeon)."]}